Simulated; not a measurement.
{"formula": "CsYHgSe3", "space_group": "Cmcm", "property": "relaxed structure and ground state", "method": {"name": "MS2", "program": "VASP 6.6.1", "in_general": "The crystal is relaxed with density functional theory in VASP, a plane-wave PAW code, using MS2, a meta-GGA functional, with spin. DFT starts from a learned potential's guess (PET-MAD or PET-OMat) where that lies near the starting structure, and from the starting structure too where the guess goes far. A few collinear magnetic orders are tried wherever a moment survives, and the relaxation keeps the starting symmetry unless such an order lowers it. All this is at 0 K, for perfectly ordered crystals, without zero-point energy, spin–orbit coupling, a Hubbard U or long-range dispersion forces. VASP gives the energies, forces and stresses, and our own optimiser moves the atoms and the cell, with the stress corrected for the finite cutoff. In our tests, runs on one structure settled in states up to 0.17 eV per atom apart, and volumes were up to 8% too small."}, "structure": {"cell": {"a": 4.252, "b": 16.144, "c": 11.036}, "sites": [["Cs", "4c", 0, 0.2537, 0.25], ["Y", "4a", 0, 0, 0], ["Hg", "4c", 0, 0.5439, 0.25], ["Se", "4c", 0, 0.9387, 0.25], ["Se", "8f", 0, 0.3809, 0.5422]], "relaxed_in": "MS2", "starting_structure": "a measured one from the Crystallography Open Database", "before_relaxation": {"space_group": "Cmcm", "cell": {"a": 4.223, "b": 15.839, "c": 10.997}, "sites": [["Cs", "4c", 0, 0.2563, 0.25], ["Y", "4a", 0, 0, 0], ["Hg", "4c", 0, 0.5472, 0.25], ["Se", "4c", 0, 0.9399, 0.25], ["Se", "8f", 0, 0.3784, 0.5416]]}}, "values": {"volume_Å3_per_atom": 31.56, "density_g_per_cm3": 5.78, "formation_energy_eV_per_atom": -1.351, "band_gap_eV": 1.76, "least_direct_gap_eV": 1.76, "magnetic_order": "none"}, "measured": ["Measured at 153 K: a = 4.223 Å, b = 15.839 Å and c = 10.997 Å (Mitchell et al., Inorganic Chemistry, 2003; COD 4313795). The relaxed volume is 3.0% larger. In the measured cell, the relaxed fractional coordinates put every atom within 0.06 Å of its measured place."], "notes_on_the_results": {"notes": ["Relaxed CsYHgSe₃: space group Cmcm, 12 atoms in the primitive cell, 31.56 Å³ per atom, 5.78 g/cm³", "Neighbours: Cs has 8 Se (2 at 3.67, 4 at 3.81 and 2 at 3.82 Å). Y has 6 Se (4 at 2.90 and 2 at 2.93 Å) [YSe₆ octahedron, angles 86 to 94°]. Hg has 4 Se (2 at 2.59 and 2 at 2.72 Å) [HgSe₄ tetrahedron, angles 103 to 124°]. Se1 has 2 Hg at 2.72 Å, 2 Y at 2.93 Å and 2 Cs at 3.67 Å. Se2 has 1 Hg at 2.59 Å, 2 Y at 2.90 Å and 3 Cs (2 at 3.81 and 1 at 3.82 Å). The shortest Y–Hg distance is 3.55 Å and Cs–Hg 4.00 Å.", "Formation energy: −1.351 eV per atom, from bcc Cs (space group Im-3m), hcp Y (space group P6_3/mmc, ferromagnetic in MS2, unlike the real metal), solid Hg (space group R-3m) and trigonal Se (space group P3_121).", "Magnetism: no moments survive from a start with parallel spins.", "Band gap (MS2): 1.76 eV, direct, at Γ."]}, "run_times": {"this_calculation": ["VASP, MS2 single point (12 atoms, 20 k-points, spin-polarised, light settings): 5.4 min on 4 vCPUs (AMD EPYC).", "VASP, MS2 single point (12 atoms, 81 k-points): 2.6 min on 16 vCPUs (AMD EPYC).", "The learned potential PET-OMat, finite-difference Hessian to precondition DFT's relaxation (12 atoms): 10 s on 4 vCPUs (AMD EPYC).", "VASP, MS2 relaxation (12 atoms, 20 k-points, 3 steps): 4.5 min on 16 vCPUs (AMD EPYC).", "VASP, MS2 single point with band energies (12 atoms, 24 k-points, bands at 53 k-points): 6.0 min on 16 vCPUs (AMD EPYC).", "Together these used 3.9 vCPU-hours."]}}